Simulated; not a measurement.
{"title": "Diffusion of Cu through RuAl, by Al vacancies", "series": ["Cu in intermetallic compounds, on a host atom's site", "Guests in RuAl, on the Al site"], "method": "Plane-wave PAW DFT in our DFT code, in a neutral periodic cell of the ideal crystal, of fixed size, at 0 K, with no zero-point energy or spin–orbit coupling. The learned potentials PET-MAD-S 1.6 and PET-OMat-S 1.0 proposed starting structures, and give none of the values. r²SCAN relaxed them with quicker settings: a 2×2×2 k-mesh, a smearing of 0.2 eV, coarser grids, larger cores for a host's late metals, and plane waves that fade out around 390 eV. r²SCAN's energies are single points at those structures, on a 5×5×5 mesh (interpolated from a coarser one) with that cutoff at 450 eV and a search for lower electronic and magnetic states, and are extrapolated from a smearing of 0.1 eV to none. PBEsol, RPBE and optB86b-vdW gave single points on the coarse mesh, with spin only where r²SCAN has moments and with those structures stretched to each one's own lattice, and take r²SCAN's correction for the mesh.", "search": "As the barrier was high, each potential led a search of its own. In the one that is kept, the potential found 13 forms and tried 54 paths between them. Over both, r²SCAN made 37 relaxations, screened the saddles that could matter by single points, and made 16 climbing-image elastic bands, from bent starts. No saddle's vibrations were calculated. The search allows one vacancy, within 5.4 Å of the guest, and at most one host atom on a wrong site, so it leaves out clusters of vacancies. This is diffusion through the perfect lattice, while in a real film grain boundaries are often much faster.", "definitions": "The migration barrier is the highest saddle of the lowest path found on which the guest can travel without end, over the defect's lowest form. The pair has to travel as a whole, so the vacancy must also get round the guest, or leave it and come back. A binding energy is positive where the two attract. The activation energies are the highest saddle over the lone guest on its site, with and without the cost of making the vacancy, and hold at low temperature while few guests are paired. But where a vacancy costs less than the binding energy, most guests on these sites are paired in equilibrium, so the one with equilibrium vacancies counts from the pair, and equals the migration barrier. Clusters aren't allowed for. A guest that prefers another sort of site has to pay that difference too. A removed host atom goes to a reservoir at either of two limits. Each is where the host meets that pure element (hexagonal close-packed Ru; face-centred cubic Al) or, if that comes first, where the other element's vacancies cost nothing. Each method has its own limits, which are named as in r²SCAN. These are outer bounds, which ignore antisites, the host's other compounds and any that the guest would form. A relaxation volume is by how much the defect would swell a free crystal, and directions are on the conventional cell's three axes.", "known_errors": "Against measurements, the main method's activation energies with equilibrium vacancies, taken at a pure element's chemical potential or midway between the two and not at these records' narrower limits, were 51% off on average (2.25 eV, and at worst 101% too high, for Mo in MoSi₂) for 10 cases in TiC, ZrC, NbC, NiAl, MoSi₂, TiSi₂, CoSi₂ and TiN, and 9 were too high. That misses our mark for the values. The other functionals erred alike. The cell's size and the search's limits explain a part. The rest, which wasn't tested, is probably that real samples are off stoichiometry, and diffuse by clusters of defects or along boundaries. So diffusion in a real film may be many decades faster. The barrier wasn't checked apart from the other terms. In tests, a final mesh 1.6 times as dense moved 9 barriers by 0.01 eV on average (0.4% of their size, and 0.03 eV at most), and 21 vacancies' formation energies by 0.03 eV on average (1.4% of their size, and 0.13 eV at most). Cells of twice the size moved 14 barriers by 0.09 eV on average (3.0% of their size, and 0.39 eV at most), and 12 vacancies' formation energies by 0.07 eV on average (2.3% of their size, and 0.29 eV at most). VASP in our DFT code's place moved 7 barriers by 0.01 eV on average (0.3% of their size, and 0.02 eV at most), and 4 vacancies' formation energies by 0.01 eV on average (0.3% of their size, and 0.02 eV at most). The search can miss a lower path or form. Of 53 routes that a test searched again, twice as hard and with other potentials, 4 ended with a saddle or a resting form over 0.1 eV lower, and 2 with one that much higher, by up to 23% of the barrier. Binding energies are less sure in proportion. The denser mesh moved 7 of them by 0.03 eV on average (9% of their size, and 0.06 eV at most), and the larger cells moved 10 by 0.04 eV (10%, and 0.14 eV at most).", "doubts": ["Some of these results are doubtful; see the notes after them."], "host": {"name": "RuAl", "structure": "CsCl type", "space_group": "Pm-3m (221)", "r²SCAN lattice constants, Å": [2.983, 2.983, 2.983], "r²SCAN bulk modulus, GPa": 220, "supercell": "108 sites, at least 12.66 Å from their images", "formation energy, eV per atom": {"r²SCAN": -0.71, "PBEsol": -0.63, "RPBE": -0.63, "optB86b-vdW": -0.63}, "r²SCAN mean Bader charges, e": {"Ru": -2.12, "Al": 2.12}, "r²SCAN chemical potentials, in eV from the pure elements'": {"Ru-rich": {"Ru": 0.0, "Al": -1.42}, "Al-rich": {"Ru": -1.42, "Al": 0.0}}}, "values": {"migration barrier, eV": {"r²SCAN": 3.38, "PBEsol": 3.29, "RPBE": 2.99, "optB86b-vdW": 3.07}, "vacancy's formation energy, eV": {"against pure Al": {"r²SCAN": 3.77, "PBEsol": 3.79, "RPBE": 3.54, "optB86b-vdW": 3.7}, "Ru-rich": {"r²SCAN": 2.35, "PBEsol": 2.54, "RPBE": 2.27, "optB86b-vdW": 2.45}, "Al-rich": {"r²SCAN": 3.77, "PBEsol": 3.79, "RPBE": 3.54, "optB86b-vdW": 3.7}}, "activation energy with equilibrium vacancies, eV": {"Ru-rich": {"r²SCAN": 5.58, "PBEsol": 5.64, "RPBE": 5.07, "optB86b-vdW": 5.33}, "Al-rich": {"r²SCAN": 7.01, "PBEsol": 6.89, "RPBE": 6.34, "optB86b-vdW": 6.59}}, "the lone vacancy": "It rebuilds itself, which gains 0.94 eV in r²SCAN with the quicker settings. Empty or shared site: Ru. An atom of Ru stands on a site of Al.", "binding energy of the lowest pair, eV": {"r²SCAN": 0.14, "PBEsol": 0.19, "RPBE": 0.19, "optB86b-vdW": 0.19}, "activation energy at a fixed concentration of vacancies, eV": {"r²SCAN": 3.24, "PBEsol": 3.1, "RPBE": 2.8, "optB86b-vdW": 2.89}, "the path's highest hop that moves the guest": {"in which": "the guest moves 2.39 Å", "its top over the lowest pair, eV": {"r²SCAN": 1.18, "PBEsol": 1.2, "RPBE": 1.02, "optB86b-vdW": 1.1}}, "directions": "That barrier is for travel in all three dimensions.", "agreement": "r²SCAN, PBEsol, RPBE and optB86b-vdW put the migration barrier from 2.99 to 3.38 eV, a spread of 12% of r²SCAN's value."}, "rates": {"about": "Each is log₁₀ of a rate in s⁻¹, as ν exp(−E/kT) with that functional's energy. ν is 6.5 THz, the frequency in a sine-shaped well of the limiting hop's r²SCAN height, length and mass. That leaves out the entropy and the number of equivalent hops, which can add two or more decades, and an error of 0.1 eV is 0.75 decades at 400 °C.", "one pair's passages over the highest saddle": {"100 °C": {"r²SCAN": -32.8, "PBEsol": -31.6, "RPBE": -27.6, "optB86b-vdW": -28.7}, "400 °C": {"r²SCAN": -12.5, "PBEsol": -11.8, "RPBE": -9.6, "optB86b-vdW": -10.2}, "800 °C": {"r²SCAN": -3.1, "PBEsol": -2.6, "RPBE": -1.2, "optB86b-vdW": -1.6}}}, "the lowest form, in r²SCAN": {"form": "The guest is on a site of Al, 0.1 Å from its centre. Empty or shared site: Ru (2.5 Å from the guest). An atom of Ru (4.8 Å from the guest) stands on a site of Al.", "guest's nearest atoms' distances, Å": {"Ru": [2.55, 2.55, 2.55, 2.58, 2.58, 2.58, 2.63], "Al": [2.9, 2.9, 2.91, 3.06, 3.06, 3.06]}, "guest's Bader charge, e": 0.03, "guest's Bader volume, Å³": 12.1, "guest's moment, μB": -0.01, "relaxation volume, Å³": -2.6, "atoms around the guest (x y z from it, Å)": "Ru -1.42 1.42 -1.57; Ru 1.57 1.42 1.42; Ru -1.42 -1.57 1.42; Ru 1.52 -1.52 1.42; Ru -1.41 -1.53 -1.53; Ru 1.53 1.41 -1.52; Ru 1.52 -1.52 -1.52; Al -2.90 -0.06 -0.06; Al 0.06 2.90 -0.06; Al 0.06 -0.06 2.90; Al 0.07 -0.06 -3.06; Al 0.06 -3.06 -0.06; Al 3.06 -0.06 -0.06"}, "the highest saddle, in r²SCAN": {"on a hop in which": "an atom of Al moves 3.13 Å", "that atom's nearest atoms' distances, Å": {"Ru": [2.34, 2.34, 2.34, 2.34]}, "guest's nearest atoms' distances, Å": {"Ru": [2.54, 2.54, 2.55, 2.55, 2.57, 2.57, 2.58, 2.58], "Al": [2.94, 2.97, 3.0, 3.05, 3.05]}, "guest's Bader charge, e": 0.05, "guest's Bader volume, Å³": 10.8, "guest's moment, μB": 0.02, "relaxation volume, Å³": 0.0, "atoms around the guest (x y z from it, Å)": "Ru 1.60 1.38 -1.40; Ru 1.60 -1.38 -1.40; Ru -1.45 -1.51 1.45; Ru -1.45 1.51 1.45; Ru -1.47 -1.46 -1.52; Ru -1.47 1.46 -1.52; Ru 1.33 1.66 1.45; Ru 1.33 -1.66 1.45; Al -0.01 0.00 2.94; Al -2.97 0.00 -0.02; Al 0.05 0.00 -3.00; Al -0.03 -3.04 -0.12; Al -0.03 3.04 -0.12; Al 2.97 0.00 1.46"}, "path": {"about": "Energies here are r²SCAN's with the quicker settings, over form A, which is the lowest with the final ones. These hops can be repeated without end, and each round advances the guest by 4.22 Å along [1 0 1] on average.", "forms": {"A": {"energy, eV": 0.0, "form": "The guest is on a site of Al, 0.1 Å from its centre. Empty or shared site: Ru (2.5 Å from the guest). An atom of Ru (4.8 Å from the guest) stands on a site of Al."}, "B": {"energy, eV": -0.04, "form": "The guest is on a site of Al, 0.16 Å from its centre. Empty or shared site: Ru (2.4 Å from the guest). An atom of Ru (2.7 Å from the guest) stands on a site of Al."}, "C": {"energy, eV": 0.64, "form": "The guest is on a site of Ru, 0.07 Å from its centre. Empty or shared site: Al (2.6 Å from the guest). An atom of Ru (2.6 Å from the guest) stands on a site of Al."}, "D": {"energy, eV": 0.8, "form": "The guest is on a site of Ru, 0.13 Å from its centre. Empty or shared site: Al (2.5 Å from the guest). An atom of Ru (2.6 Å from the guest) stands on a site of Al."}, "E": {"energy, eV": 0.02, "form": "The guest is on a site of Al, 0.09 Å from its centre. Empty or shared site: Ru (2.5 Å from the guest). An atom of Ru (3.9 Å from the guest) stands on a site of Al."}, "F": {"energy, eV": 1.05, "form": "The guest is on a site of Al, 0.02 Å from its centre. Empty site: Al (4.2 Å from the guest)."}, "G": {"energy, eV": 1.02, "form": "The guest is on a site of Al, 0.0 Å from its centre. Empty site: Al (3.0 Å from the guest)."}}, "hops": [{"from": "B", "to": "C", "in which": "the guest moves 2.41 Å", "top, eV": 1.23}, {"from": "C", "to": "D", "in which": "an atom of Al moves 3.08 Å", "top, eV": 3.17}, {"from": "D", "to": "E", "in which": "the guest moves 2.39 Å", "top, eV": 1.18}, {"from": "E", "to": "F", "in which": "an atom of Ru moves 2.23 Å", "top, eV": 1.51}, {"from": "F", "to": "G", "in which": "an atom of Al moves 3.13 Å", "top, eV": 3.35}, {"from": "G", "to": "F", "in which": "an atom of Al moves 3.13 Å", "top, eV": 3.35}, {"from": "F", "to": "E", "in which": "an atom of Ru moves 2.23 Å", "top, eV": 1.51}, {"from": "E", "to": "D", "in which": "the guest moves 2.39 Å", "top, eV": 1.18}, {"from": "D", "to": "C", "in which": "an atom of Al moves 3.08 Å", "top, eV": 3.17}, {"from": "C", "to": "B", "in which": "the guest moves 2.41 Å", "top, eV": 1.23}]}, "notes_on_the_results": {"doubts": ["The final run for the lowest pair fell 0.07 eV into another electronic or magnetic state, and the atoms weren't relaxed again.", "The final run for another saddle fell 0.17 eV into another electronic or magnetic state, and the atoms weren't relaxed again.", "A host atom's hop limits the path, and atoms can take wrong sites well under its top. Cycles with two host atoms on wrong sites weren't tried, so the barrier is an upper bound.", "The final run for the lone vacancy fell 0.07 eV into another electronic or magnetic state, and the atoms weren't relaxed again."]}, "run_times": ["r²SCAN relaxation of the perfect supercell, in our DFT code (108 atoms): 33 s on 16 vCPUs (AMD EPYC).", "r²SCAN single points at the full cutoff, on the fine mesh with a search for lower electronic states, and on the coarse mesh, in our DFT code, 9 runs (107 to 108 atoms): 963 to 3,809 s each on 16 vCPUs (AMD EPYC).", "single points in PBEsol, RPBE, optB86b-vdW, in our DFT code, 4 runs (107 to 108 atoms): 70 to 7,198 s each on 8 vCPUs (AMD EPYC, Intel Xeon).", "relaxations of a reference crystal or molecule in each functional, in our DFT code, 8 runs (1 to 4 atoms): 5 to 14 s each on 8 vCPUs (AMD EPYC).", "a search for forms and paths with the learned potential PET-MAD-S 1.6, which only proposes structures (107 atoms): 377 s on 8 vCPUs (Intel Xeon).", "a stretch of the search for the lowest path, which is many r²SCAN relaxations and elastic bands, in our DFT code, 2 runs (107 atoms): 1,123 to 1,845 s each on 16 vCPUs (AMD EPYC).", "a search for forms and paths with the learned potential PET-OMat-S 1.0, which only proposes structures (107 atoms): 616 s on 8 vCPUs (Intel Xeon).", "a search for single sites' forms with the learned potential PET-MAD-S 1.6, which only proposes structures, 2 runs (107 to 108 atoms): 40 to 123 s each on 4 vCPUs (Intel Xeon).", "r²SCAN relaxations of one site, in our DFT code, 2 runs (107 to 108 atoms): 39 to 65 s each on 8 vCPUs (AMD EPYC)."]}